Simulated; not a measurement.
{"formula": "ErPdBi", "space_group": "F-43m", "property": "relaxed structure and ground state", "method": {"name": "LDA", "program": "our DFT code", "in_general": "The crystal is relaxed with density functional theory in our DFT code, a plane-wave PAW code, using LDA, the local density approximation, with spin. DFT starts from a learned potential's guess (PET-MAD or PET-OMat) where that lies near the starting structure, and from the starting structure too where the guess goes far. A few collinear magnetic orders are tried wherever a moment survives, and the relaxation keeps the starting symmetry unless such an order lowers it. All this is at 0 K, for perfectly ordered crystals, without zero-point energy, spin–orbit coupling, a Hubbard U or long-range dispersion forces.", "caveats": ["Holding 4f in the core can leave false steps in formation energy against La and Lu, which keep it in the valence. We haven't measured them in LDA. A frozen 4f shell overstates the lanthanides' contraction. In our r²SCAN tests against measured cells, insulators' volumes were typically 2% too large with Pr or Nd and 1 to 2% too small with Dy to Tm, against 0.5% too large with Y, La or Lu.", "Its PAW files were made for PBE, and in tests two programs' LDA formation energies typically differed by 0.01 eV per atom, and by 0.02 in oxides.", "Our PAW files hold the 4f electrons of Er in the core, as those of a trivalent ion, so its 4f moments and levels are left out unless a method treats that shell by name."]}, "notes": ["Er is calculated as trivalent, with its 4f electrons held in the core, so their moment and levels are left out. Its PAW file is pslibrary's, regenerated by Quantum ESPRESSO 7.5's atomic code with an added f projector that was set by agreement with VASP.", "Holding 4f in the core can leave false steps in formation energy against La and Lu, which keep it in the valence. We haven't measured them in LDA. A frozen 4f shell overstates the lanthanides' contraction. In our r²SCAN tests against measured cells, insulators' volumes were typically 2% too large with Pr or Nd and 1 to 2% too small with Dy to Tm, against 0.5% too large with Y, La or Lu."], "structure": {"cell": {"a": 6.515}, "sites": [["Er", "4a", 0, 0, 0], ["Pd", "4c", 0.25, 0.25, 0.25], ["Bi", "4b", 0.5, 0.5, 0.5]], "relaxed_in": "LDA", "starting_structure": "a calculated one from the Materials Project", "before_relaxation": {"space_group": "F-43m", "cell": {"a": 6.642}, "sites": [["Er", "4a", 0, 0, 0], ["Pd", "4c", 0.25, 0.25, 0.25], ["Bi", "4b", 0.5, 0.5, 0.5]]}}, "values": {"volume_Å3_per_atom": 23.04, "density_g_per_cm3": 11.59, "formation_energy_eV_per_atom": -0.996, "band_gap_eV": 0.0, "magnetic_order_without_4f_moments": "none"}, "notes_on_the_results": {"notes": ["Relaxed ErPdBi: space group F-43m, 3 atoms in the primitive cell, 23.04 Å³ per atom, 11.59 g/cm³", "Neighbours: Er has 4 Pd at 2.82 Å and 6 Bi at 3.26 Å. Pd has 4 Er at 2.82 Å and 4 Bi at 2.82 Å. Bi has 4 Pd at 2.82 Å and 6 Er at 3.26 Å.", "Formation energy: −0.996 eV per atom, from hcp Er (space group P6_3/mmc), fcc Pd (space group Fm-3m) and rhombohedral Bi (space group R-3m).", "Magnetism: no moments. No lower state came from starting with parallel spins. Er's 4f moment is left out, since its 4f electrons are held in the core.", "Band gap (LDA): none, or under 0.05 eV, as the valence and conduction bands touch or nearly do. The density of states at the Fermi level, averaged over about 0.1 eV, is under 0.02 per eV per atom."]}, "run_times": {"this_calculation": ["The learned potential PET-OMat, first guess at the structure, which DFT may not use (3 atoms): 15 s on 4 vCPUs (AMD EPYC).", "Our DFT code, LDA single point, 4 runs (3 atoms): from 3 s (8×8×8 k-mesh, light settings) to 7 s (8×8×8 k-mesh, spin-polarised, light settings) on 4 vCPUs (Intel Xeon), summing to 18 s.", "Our DFT code, LDA relaxation, 2 runs (3 atoms): 10 s (8×8×8 k-mesh, 5 steps) and 31 s (15×15×15 k-mesh, 4 steps) on 4 vCPUs (Intel Xeon).", "Our DFT code, LDA single point with band energies, 3 runs (3 atoms, 9×9×9 k-mesh): from 3 s (bands at 2 k-points) to 13 s (bands at 332 k-points) on 4 vCPUs (Intel Xeon), summing to 23 s.", "Together these used 6.5 vCPU-minutes."]}}